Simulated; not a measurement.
{"formula": "Li4Sr3Si2N6", "space_group": "C2/m", "property": "refractive index and optical absorption", "method": {"name": "r²SCAN by independent particles, moved to HSE06's gap, without excitons, local fields, phonons or spin–orbit coupling", "program": "dft", "known_error": "In our tests on 54 crystals with direct gaps over 1.2 eV, it missed the refractive index measured below the gap by 3% on average, while Abbe numbers were about a quarter too high, and absorption near the edge was often only half the measured."}, "notes": ["The onsets share the error of HSE06's gap. In our tests on 150 semiconductors to which it gave 1 to 4 eV, HSE06 missed the measured gap by 0.3 eV on average, and was up to about 1 eV too narrow in ionic ones.", "Coordinates of k are in the reciprocal axes of the conventional cell.", "The remaining notes are on the crystal's structure and ground state.", "The gap in r²SCAN is typically 20 to 30% too narrow, by our tests."], "values": {"refractive_index_at_long_wavelengths": 2.12, "electronic_permittivity": 4.5, "refractive_index_at_589_nm": 2.19, "refractive_index_at_589_nm_by_polarisation": {"at 17° from c": 2.14, "at 17° from a": 2.2, "along b": 2.24}, "birefringence_at_long_wavelengths": 0.068, "birefringence_at_589_nm": 0.098, "abbe_number": 20, "onset_of_direct_absorption_at_1_per_μm_eV": 3.26, "onset_above_band_gap_eV": 0.04, "onset_of_direct_absorption_at_10_per_μm_eV": 4.54, "direct_absorption_at_589_nm_per_μm": 0, "efficiency_of_an_ideal_solar_cell_0.5_μm_thick_by_direct_absorption_percent": 2.4}, "structure": {"cell": {"a": 6.116, "b": 9.649, "c": 6.193, "beta": 89.73}, "sites": [["Li", "8j", 0.1382, 0.324, 0.1206], ["Sr", "2a", 0, 0, 0], ["Sr", "4h", 0, 0.1919, 0.5], ["Si", "4i", 0.39, 0, 0.3277], ["N", "4i", 0.3185, 0, 0.6212], ["N", "8j", 0.1991, 0.3499, 0.7956]], "relaxed_in": "r²SCAN", "starting_structure": "a calculated one from the Materials Project"}, "ground_state": {"method": "r²SCAN", "program": "dft", "energy_above_hull_meV_per_atom": 0, "magnetic_order": "none"}, "notes_on_the_results": {"notes": ["Every transition is moved up by 0.67 eV, which makes the least direct gap 3.24 eV, as in HSE06. The band gap in HSE06 is 3.21 eV, and without phonons nothing is absorbed between the two.", "The transition across r²SCAN's least direct gap, at the zone-boundary point k = (0, 1, 0), is allowed: its Kane energy 2|p|²/m is 1.20 eV, as a mean over polarisations.", "Some polarisation reaches 1 per μm at 3.24 eV, and at 4.20 eV all of them do, a spread of 0.96 eV. The first polarisation lies along b and the last at 42° from c, 90° apart.", "Up to 10 eV, the mean ε₂, smoothed, has a peak of 5.5 at 8.4 eV."]}, "run_times": {"this_property": ["HSE06 single point with band energies (15 atoms, 48 k-points, bands at 4 k-points): 13 s on 16 vCPUs (Intel Xeon 6975P-C).", "r²SCAN single point with independent-particle optics, 2 runs (15 atoms, 90 k-points): 13 s (1 k-point for the optics, 38 empty bands) and 3.5 min (57 empty bands) on 4 vCPUs (AMD EPYC).", "Together these used 18 vCPU-minutes."]}}